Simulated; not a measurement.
{"formula": "Sc5Ni2Te2", "space_group": "Pnma", "property": "electric field gradients and quadrupole couplings", "method": {"name": "r²SCAN", "program": "our DFT code", "known_error": "In our tests on 74 crystals, 83 quadrupole couplings of various elements lay typically 10% from the measured ones, and within 25% four times in five, though small ones can be far off."}, "notes": ["The gradients are for atoms at rest. Vzz is the tensor's principal value of largest size. A coupling is the size of eQVzz/h, for the isotope's tabulated quadrupole moment Q (Stone, IAEA, INDC(NDS)-0833, 2021). A site's number counts its element's sites in the structure's order.", "Spin–orbit coupling is left out, which can move the gradients at and beside Te. In our tests it moved some heavy elements' by next to nothing, and Bi's in Bi₂Se₃ by over half."], "caution": "Some of these results are doubtful; see the notes after them.", "structure": {"cell": {"a": 17.889, "b": 3.962, "c": 10.636}, "sites": [["Sc", "4c", 0.0192, 0.25, 0.1771], ["Sc", "4c", 0.1332, 0.25, 0.803], ["Sc", "4c", 0.2263, 0.25, 0.4793], ["Sc", "4c", 0.349, 0.25, 0.7843], ["Sc", "4c", 0.4281, 0.25, 0.0581], ["Ni", "4c", 0.0068, 0.25, 0.6744], ["Ni", "4c", 0.0844, 0.25, 0.3968], ["Te", "4c", 0.2676, 0.25, 0.1912], ["Te", "4c", 0.393, 0.25, 0.5096]], "relaxed_in": "r²SCAN", "starting_structure": "a calculated one from the Materials Project"}, "values": {"sites": {"Sc1": {"Vzz_1e21_V_per_m2": 1.42, "asymmetry": 0.75, "Vzz_axis": "at 74° to its shortest bond (to Ni)", "isotope": "45Sc", "quadrupole_coupling_size_MHz": 7.56, "highest_NQR_line_MHz": 1.52}, "Sc2": {"Vzz_1e21_V_per_m2": -4.75, "asymmetry": 0.02, "Vzz_axis": "towards a neighbouring Ni", "isotope": "45Sc", "quadrupole_coupling_size_MHz": 25.3, "highest_NQR_line_MHz": 5.41}, "Sc3": {"Vzz_1e21_V_per_m2": 2.1, "asymmetry": 0.98, "isotope": "45Sc", "quadrupole_coupling_size_MHz": 11.2, "highest_NQR_line_MHz": 2.15}, "Sc4": {"Vzz_1e21_V_per_m2": 1.66, "asymmetry": 0.47, "Vzz_axis": "at 79° to its shortest bond (to Ni)", "isotope": "45Sc", "quadrupole_coupling_size_MHz": 8.85, "highest_NQR_line_MHz": 1.85}, "Sc5": {"Vzz_1e21_V_per_m2": 2.9, "asymmetry": 0.35, "Vzz_axis": "at 77° to its shortest bond (to Ni)", "isotope": "45Sc", "quadrupole_coupling_size_MHz": 15.4, "highest_NQR_line_MHz": 3.27}, "Ni1": {"Vzz_1e21_V_per_m2": -5.05, "asymmetry": 0.05, "isotope": "61Ni", "quadrupole_coupling_size_MHz": 19.8, "highest_NQR_line_MHz": 9.9}, "Ni2": {"Vzz_1e21_V_per_m2": -3.91, "asymmetry": 0.5, "isotope": "61Ni", "quadrupole_coupling_size_MHz": 15.3, "highest_NQR_line_MHz": 7.97}, "Te1": {"Vzz_1e21_V_per_m2": 9.3, "asymmetry": 0.58}, "Te2": {"Vzz_1e21_V_per_m2": 6.26, "asymmetry": 0.87}}}, "ground_state": {"method": "r²SCAN", "program": "our DFT code", "energy_above_hull_meV_per_atom": 0, "magnetic_order": "none"}, "notes_on_the_results": {"notes": ["The gradient at Ni1 and Ni2 is less sure than the known error says. In our repeats of gradients over 0.3 × 10²¹ V/m² that passed our other checks, our DFT code's and VASP's sizes differed by over a quarter at 17 of 48 sites of Ni and 12 of 44 of Ir, against 4% of all others.", "At Ni1, Ni2, Te1 and Te2, a coarser mesh of k-points may change the gradient by up to a quarter, or by 0.04 × 10²¹ V/m² where it is small.", "Where the asymmetry is near 1, Vzz's sign and axis say little."]}, "run_times": {"this_property": ["Our DFT code, r²SCAN single point with electric field gradients, 2 runs (36 atoms): 47 s (84 k-points) and 68 s (144 k-points) on 16 vCPUs (AMD EPYC)."]}}